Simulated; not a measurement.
{"formula": "Ba5GaRh2O11", "space_group": "Pnma", "property": "electric field gradients and quadrupole couplings", "method": {"name": "r²SCAN", "program": "dft", "known_error": "In our tests on 74 crystals, none a known magnet or with a U, 83 quadrupole couplings lay typically 10% from the measured ones, but small ones can be far off, and in four salts with nearly degenerate d orbitals Fe's Mössbauer splittings were mostly 1.6 to 3 times too large."}, "notes": ["The gradients are for atoms at rest. Vzz is the tensor's principal value of largest size. A coupling is the size of eQVzz/h, for the isotope's tabulated quadrupole moment Q (Stone, IAEA, INDC(NDS)-0833, 2021). A site's number counts its element's sites in the structure's order.", "The gradients are those of the magnetic state, whose order, uneven filling of the orbitals or slight distortion can give a site a gradient or an asymmetry that the structure's symmetry forbids. Where it makes a site's atoms differ, the largest is given. An NQR line leaves out the hyperfine field of that order, which would split it.", "The remaining notes are on the crystal's structure and ground state.", "r²SCAN can choose the wrong magnetic order, or give one to a crystal that really has none."], "caution": "The crystal's structure or ground state is in some doubt; see the notes after the results.", "structure": {"cell": {"a": 18.891, "b": 5.808, "c": 11.094}, "sites": [["Ba", "4c", 0.0273, 0.25, 0.1053], ["Ba", "4c", 0.0681, 0.25, 0.4724], ["Ba", "4c", 0.2474, 0.25, 0.8731], ["Ba", "4c", 0.3295, 0.25, 0.5509], ["Ba", "4c", 0.3637, 0.25, 0.1944], ["Ga", "4c", 0.1904, 0.25, 0.2418], ["Rh", "4c", 0.0666, 0.25, 0.7931], ["Rh", "4c", 0.4372, 0.25, 0.7986], ["O", "4c", 0.1494, 0.25, 0.6907], ["O", "4c", 0.2323, 0.25, 0.0949], ["O", "4c", 0.2521, 0.25, 0.366], ["O", "4c", 0.4108, 0.25, 0.9651], ["O", "4c", 0.4709, 0.25, 0.6251], ["O", "8d", 0.0148, 0.0209, 0.6812], ["O", "8d", 0.1004, 0.0169, 0.9008], ["O", "8d", 0.1349, 0.5088, 0.2553]], "relaxed_in": "r²SCAN", "starting_structure": "a guess, made by putting other elements into another crystal's structure, and relaxing or resizing it with learned potentials"}, "values": {"sites": {"Ba1": {"Vzz_1e21_V_per_m2": 4.29, "asymmetry": 0.23, "isotope": "137Ba", "quadrupole_coupling_size_MHz": 24.5, "highest_NQR_line_MHz": 12.3}, "Ba2": {"Vzz_1e21_V_per_m2": 9.17, "asymmetry": 0.45, "isotope": "137Ba", "quadrupole_coupling_size_MHz": 52.3, "highest_NQR_line_MHz": 27.0}, "Ba3": {"Vzz_1e21_V_per_m2": -3.5, "asymmetry": 0.07, "isotope": "137Ba", "quadrupole_coupling_size_MHz": 20.0, "highest_NQR_line_MHz": 10.0}, "Ba4": {"Vzz_1e21_V_per_m2": -20.1, "asymmetry": 0.32, "isotope": "137Ba", "quadrupole_coupling_size_MHz": 114, "highest_NQR_line_MHz": 58.2}, "Ba5": {"Vzz_1e21_V_per_m2": 4.4, "asymmetry": 0.58, "isotope": "137Ba", "quadrupole_coupling_size_MHz": 25.1, "highest_NQR_line_MHz": 13.2}, "Ga": {"Vzz_1e21_V_per_m2": -5.93, "asymmetry": 0.74, "Vzz_axis": "at 34° to its shortest bond (to O)", "isotope": "69Ga", "quadrupole_coupling_size_MHz": 24.5, "highest_NQR_line_MHz": 13.3}, "Rh1": {"Vzz_1e21_V_per_m2": 6.76, "asymmetry": 0.57}, "Rh2": {"Vzz_1e21_V_per_m2": -4.63, "asymmetry": 0.67}, "O1": {"Vzz_1e21_V_per_m2": 9.1, "asymmetry": 0.13, "isotope": "17O", "quadrupole_coupling_size_MHz": 5.63, "highest_NQR_line_MHz": 1.68}, "O2": {"Vzz_1e21_V_per_m2": 5.08, "asymmetry": 0.48, "isotope": "17O", "quadrupole_coupling_size_MHz": 3.14, "highest_NQR_line_MHz": 0.906}, "O3": {"Vzz_1e21_V_per_m2": 4.48, "asymmetry": 0.01, "isotope": "17O", "quadrupole_coupling_size_MHz": 2.77, "highest_NQR_line_MHz": 0.832}, "O4": {"Vzz_1e21_V_per_m2": 7.46, "asymmetry": 0.12, "isotope": "17O", "quadrupole_coupling_size_MHz": 4.62, "highest_NQR_line_MHz": 1.38}, "O5": {"Vzz_1e21_V_per_m2": -6.17, "asymmetry": 0.18, "isotope": "17O", "quadrupole_coupling_size_MHz": 3.82, "highest_NQR_line_MHz": 1.14}, "O6": {"Vzz_1e21_V_per_m2": -7.48, "asymmetry": 0.49, "isotope": "17O", "quadrupole_coupling_size_MHz": 4.63, "highest_NQR_line_MHz": 1.33}, "O7": {"Vzz_1e21_V_per_m2": 9.64, "asymmetry": 0.4, "isotope": "17O", "quadrupole_coupling_size_MHz": 5.97, "highest_NQR_line_MHz": 1.74}, "O8": {"Vzz_1e21_V_per_m2": 11.1, "asymmetry": 0.0, "isotope": "17O", "quadrupole_coupling_size_MHz": 6.85, "highest_NQR_line_MHz": 2.06}}}, "ground_state": {"method": "r²SCAN", "program": "dft", "energy_above_hull_meV_per_atom": 0, "magnetic_order": "ferromagnetic", "kind_of_order_is_decided_in_this_method": false}, "notes_on_the_results": {"notes": ["By Löwdin's projections, Ga's p orbital along the axis of Vzz holds 0.49 electrons, and the two across it 0.48 each on average. These counts move charge from anions to cations, so they compare only between sites with like neighbours, and to about 0.03 electron. In our tests an imbalance of under 0.2 electron followed the gradient poorly.", "The remaining notes are on the crystal's structure and ground state.", "The magnetic order is undecided, since the lowest states are too close to rank with confidence.", "The gap depends on the order: in r²SCAN and on the same k-points, another state, with opposed spins and no net moment, has a gap that is 0.10 eV wider.", "Without a U, the gap in r²SCAN of a compound with moments on an open d shell can be several times too narrow.", "The ground state leaves out spin–orbit coupling, which is strong on Rh, and can change or remove the moments, and with them the order and any gap."]}, "run_times": {"this_property": ["r²SCAN single point with electric field gradients (76 atoms, 36 k-points, spin-polarised): 9.3 min on 16 vCPUs (Intel Xeon).", "r²SCAN single point (76 atoms, 36 k-points, spin-polarised): 11 min on 16 vCPUs (Intel Xeon).", "Together these used 5.4 vCPU-hours."]}}